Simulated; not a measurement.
{"formula": "Y2ZnIn2", "space_group": "Amm2", "property": "electric field gradients and quadrupole couplings", "method": {"name": "r²SCAN", "program": "dft", "known_error": "In our tests on 74 crystals, none a known magnet or with a U, 83 quadrupole couplings lay typically 10% from the measured ones, but small ones can be far off, and in four salts with nearly degenerate d orbitals Fe's Mössbauer splittings were mostly 1.6 to 3 times too large."}, "notes": ["The gradients are for atoms at rest. Vzz is the tensor's principal value of largest size. A coupling is the size of eQVzz/h, for the isotope's tabulated quadrupole moment Q (Stone, IAEA, INDC(NDS)-0833, 2021). A site's number counts its element's sites in the structure's order.", "Spin–orbit coupling is left out, which can move the gradients at and beside In. In our tests it moved some heavy elements' by next to nothing, and Bi's in Bi₂Se₃ by over half.", "The gradients are those of the magnetic state, whose order, uneven filling of the orbitals or slight distortion can give a site a gradient or an asymmetry that the structure's symmetry forbids. Where it makes a site's atoms differ, the largest is given. An NQR line leaves out the hyperfine field of that order, which would split it."], "caution": "Some of these results are doubtful; see the notes after them.", "structure": {"cell": {"a": 3.541, "b": 4.578, "c": 14.84}, "sites": [["Y", "2a", 0, 0, 0], ["Y", "2a", 0, 0, 0.2349], ["Zn", "2b", 0.5, 0, 0.4188], ["In", "2b", 0.5, 0, 0.6124], ["In", "2b", 0.5, 0, 0.8215]], "relaxed_in": "r²SCAN", "starting_structure": "a calculated one from the Alexandria database"}, "values": {"sites": {"Y1": {"Vzz_1e21_V_per_m2": -2.15, "asymmetry": 0.53}, "Y2": {"Vzz_1e21_V_per_m2": -2.68, "asymmetry": 0.46}, "Zn": {"Vzz_1e21_V_per_m2": 3.71, "asymmetry": 0.64, "isotope": "67Zn", "quadrupole_coupling_size_MHz": 10.9, "highest_NQR_line_MHz": 3.07}, "In1": {"Vzz_1e21_V_per_m2": -12.8, "asymmetry": 0.34, "Vzz_axis": "along b", "isotope": "115In", "quadrupole_coupling_size_MHz": 239, "highest_NQR_line_MHz": 39.5}, "In2": {"Vzz_1e21_V_per_m2": 8.59, "asymmetry": 0.92, "Vzz_axis": "along a", "isotope": "115In", "quadrupole_coupling_size_MHz": 160, "highest_NQR_line_MHz": 24.8}}}, "ground_state": {"method": "r²SCAN", "program": "dft", "energy_above_hull_meV_per_atom": 58, "magnetic_order": "ferromagnetic", "kind_of_order_is_decided_in_this_method": false}, "notes_on_the_results": {"notes": ["By Löwdin's projections, In1's p orbital along the axis of Vzz holds 0.97 electrons, and the two across it 0.78 each on average; In2's p orbital along the axis of Vzz holds 0.78 electrons, and the two across it 0.96 each on average. These counts move charge from anions to cations, so they compare only between sites with like neighbours, and to about 0.03 electron. In our tests an imbalance of under 0.2 electron followed the gradient poorly.", "At Y1, Y2 and Zn, a coarser mesh of k-points may change the gradient by up to a quarter, or by 0.04 × 10²¹ V/m² where it is small.", "Where the asymmetry is near 1, Vzz's sign and axis say little.", "The remaining notes are on the crystal's structure and ground state.", "The magnetic order is undecided, since a rougher run with opposed spins, which are slight within the atomic spheres, ended near or below parallel spins and wasn't followed up. DFT often gives a metal weak moments that the real one lacks, so this one's may not be real."]}, "run_times": {"this_property": ["r²SCAN single point with electric field gradients, 2 runs (5 atoms, spin-polarised): 94 s (1,728 k-points) and 2.8 min (3,264 k-points) on 16 vCPUs (Intel Xeon).", "r²SCAN single point (5 atoms, 756 k-points, spin-polarised): 2.0 min on 4 vCPUs (AMD EPYC).", "Together these used 77 vCPU-minutes."]}}